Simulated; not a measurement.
{"formula": "Mn2Co2Al7", "space_group": "C2/m", "property": "dilute substitutional solute", "of": {"solute": "Ag"}, "method": {"name": "r²SCAN supercell, relaxed in a fixed cell and corrected for its strain", "program": "dft", "known_error": "In pure non-magnetic metals, plain r²SCAN missed 22 measured heats of solution by 0.13 eV on average and up to 0.5, 32 changes of volume by 0.6 Å³ and up to 3.8, with transition metals' the worst, and 18 bindings with a vacancy by 0.07 eV and up to 0.2, and all three heats at saturation were 0.3 to 0.7 eV too high; no compound was checked; no magnet was checked in this functional."}, "notes": ["One atom of Ag took the place of one of Co or Al or Mn in an antiferromagnetic supercell of 66 atoms that repeats every 9.9 Å, and the atoms were relaxed in the fixed cell. Each of five unlike sites was calculated.", "An element's sites are numbered in the order in which the structure lists them.", "The remaining notes are on the crystal's structure and ground state.", "r²SCAN puts the magnetic metals Cr, Fe and Co too low in energy beside many of their compounds, so one that has been made can seem unstable, most of all where that element is among its competing phases.", "r²SCAN can give a metal moments that are too large, or that the real one lacks, and can choose the wrong order."], "caution": "The crystal's structure or ground state is in some doubt; see the notes after the results.", "values": {"replaces": "Co", "heat_of_solution_from_its_element_eV": 0.01, "chemical_potential_of_the_replaced_atom_for_that_heat_from_its_element_eV": -1.03, "heat_of_solution_at_saturation_eV": 0.05, "change_of_volume_Å3_per_solute_atom": 8.4}, "structure": {"cell": {"a": 6.356, "b": 7.558, "c": 6.446, "beta": 104.35}, "sites": [["Mn", "4i", 0.39, 0, 0.6539], ["Co", "4g", 0, 0.2998, 0], ["Al", "2c", 0, 0, 0.5], ["Al", "4i", 0.1806, 0, 0.94], ["Al", "8j", 0.2121, 0.3004, 0.6938]], "relaxed_in": "r²SCAN", "starting_structure": "a calculated one from the Alexandria database"}, "ground_state": {"method": "r²SCAN", "program": "dft", "energy_above_hull_meV_per_atom": 78, "magnetic_order": "antiferromagnetic"}, "notes_on_the_results": {"notes": ["Its heat of solution on Co is 0.01 eV, counted from fcc Ag (space group Fm-3m). By these energies the host lies above a mixture of other phases, and so can't grow in equilibrium. The conditions that those would set stand in for its growth, and of them the one that favours the solute most is taken, with a chemical potential, counted from the element at 0 K, of −1.03 eV for Co, in equilibrium with solid Co₂Al₅ from the Materials Project, solid MnAl from the Materials Project and solid Mn₃Al₅ from Alexandria. The heat would be 0.65 eV on Al1, 0.98 eV on Mn, 1.14 eV on Al2 and 1.29 eV on Al3, in the growth that favours each. So those differences needn't be site preferences. The Ag prefers the site of Co to that of Al1 by 0.72 eV where the host is grown poorest in Co or Mn, and the site of Co to that of Al1 by 0.46 eV where it is poorest in Al. At saturation the heat on Co is 0.05 eV, with chemical potentials, counted from the elements at 0 K, of −0.04 eV for Ag and −1.03 eV for Co, in equilibrium with solid Co₂Al₅ from the Materials Project, solid MnAl from the Materials Project, solid Ag₄Al (structure by analogy) and solid Mn₃Al₅ from Alexandria. That heat depends on how stable solid Ag₄Al and solid Mn₃Al₅ really are, for which only a predicted structure was used. The higher the heat at saturation, the less dissolves. The host lies 78 meV per atom above its competing phases of other formulas, and is taken as level with them for the chemical potentials, which is a convention: setting them by the host and some of those phases could move a heat by many times that much.", "With the Ag on Co, relaxing moves the nearest atoms: 8 Al by 0.12 Å outwards on average; 2 Mn by 0.07 Å outwards. The Ag ends 0.03 Å off the site, and as nearest neighbours has 8 Al at 2.59 to 2.75 Å, 2 Mn at 2.72 Å and 1 Co at 3.03 Å. By the cell's stress and the host's bulk modulus, each atom of Ag would swell the crystal by 8.4 Å³, or 62% of a mean atom's volume. For the fixed cell's strain, 0.02 eV has been taken off its energy there. For a large misfit, larger cells changed the heats by up to 0.2 eV in our three tests, and may change them by more. The Ag itself has next to no moment. The cell has a net moment of 0.66 μB.", "On Al1 the Ag would change the volume by +5.5 Å³, and has 2 Mn at 2.60 Å and 10 Al at 2.75 to 2.87 Å. On Mn it would change the volume by +5.5 Å³, and has 8 Al at 2.48 to 2.69 Å, 1 Mn at 2.74 Å and 2 Co at 2.78 Å. On Al2 it would change the volume by +5.2 Å³, and has 6 Al at 2.52 to 2.82 Å, 1 Mn at 2.65 Å and 4 Co at 2.67 to 2.74 Å. On Al3 it would change the volume by +6.4 Å³, and has 3 Mn at 2.59 to 2.70 Å, 2 Co at 2.61 to 2.85 Å and 6 Al at 2.69 to 2.94 Å.", "No site between the atoms was calculated. Each cell was relaxed again after the Ag had been pushed 0.3 Å off its place, so that no symmetry could hold it. That gained no more than 0.02 eV. A lower form may still have been missed. Zero-point motion and the entropy of vibrations are left out.", "The remaining notes are on the crystal's structure and ground state.", "Against the structure on which the magnetic orders were first compared, the lowest one's relaxation strains the crystal by up to 2.0% and shifts atoms by up to 0.05 Å."]}, "run_times": {"this_property": ["Choice of a supercell: 2 s on 16 vCPUs (AMD EPYC).", "r²SCAN single point (22 atoms, 540 k-points, spin-polarised): 8 s on one H100 GPU.", "r²SCAN single point, 17 runs (spin-polarised): from 83 s (66 atoms, 3×3×3 k-mesh) to 17 min (66 atoms, 180 k-points) on 16 vCPUs (Intel Xeon), summing to 95 min.", "r²SCAN relaxation in a fixed cell, 15 runs (66 atoms, 3×3×3 k-mesh, spin-polarised): from 64 s to 7.0 min (both of those: 5 steps) on 16 vCPUs, summing to 52 min.", "Together these used 39 vCPU-hours and 8 s of an H100.", "Its runs, timed or not, include those on the perfect crystal, but not any shared ones behind its elements' energies and its competing phases."]}}